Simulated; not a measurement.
{"formula": "Sb2O2(SO4)", "space_group": "P2_12_12", "property": "band gap under pressure", "method": {"name": "r²SCAN+rVV10, from cells of slightly less and more volume with the shape and atoms relaxed, at 0 K", "program": "dft", "known_error": "In our tests of r²SCAN on nine mostly stiff crystals without moments, the gap's dE/d ln V was on average 1.0 eV from the measured one and its dE/dP 7 meV per GPa, though a soft crystal's error per GPa can be many times that."}, "notes": ["Its molecules, chains or layers are only weakly bound to one another, so the modulus, and any slope per GPa, is rough.", "The slopes leave out spin–orbit coupling, which can change them.", "The remaining notes are on the crystal's structure and ground state.", "The gap in r²SCAN+rVV10 is typically 20 to 30% too narrow, by our tests.", "With spin–orbit coupling a gap in r²SCAN+rVV10 is usually too narrow, so it needn't be nearer the real one than the gap without."], "caution": "Some of these results are doubtful; see the notes after them.", "values": {"gap_slope_with_pressure_meV_per_GPa": null, "gap_slope_with_log_volume_eV": null, "least_direct_gap_slope_with_log_volume_eV": 1.44, "hydrostatic_bulk_modulus_GPa": 27.2}, "structure": {"cell": {"a": 4.993, "b": 10.84, "c": 4.956}, "sites": [["Sb", "4c", 0.1338, 0.3143, 0.2059], ["S", "2a", 0, 0, 0.191], ["O", "4c", 0.0074, 0.7497, 0.8648], ["O", "4c", 0.0432, 0.1089, 0.3636], ["O", "4c", 0.239, 0.9824, 0.0154]], "relaxed_in": "r²SCAN+rVV10", "starting_structure": "a guess, made by putting other elements into another crystal's structure, and relaxing or resizing it with learned potentials"}, "ground_state": {"method": "r²SCAN+rVV10", "program": "dft", "energy_above_hull_meV_per_atom": 0, "band_gap_eV": 4.45, "band_gap_with_spin_orbit_eV": 4.34, "magnetic_order": "none"}, "notes_on_the_results": {"notes": ["With 2% less and more volume (steps of 0.02 in ln V), and the shape and atoms relaxed, the pressure changes by +0.60 and −0.49 GPa, which is a bulk modulus of 27.2 GPa. Each 1% of volume changes a by 0.25%, b by 0.16% and c by 0.59%.", "The r²SCAN+rVV10 gap changes by −39 meV when squeezed and by +31 meV when stretched. Those make no single slope, as the top of the valence bands moves to another k-point when stretched. The squeezed side alone gives a dE/d ln V of 1.95 eV and the stretched side 1.53, and neither counts as a result.", "The least direct gap changes by −31 meV when squeezed and by +27 meV when stretched, so its dE/d ln V is 1.44 eV and its dE/dP is −53.1 meV per GPa."]}, "run_times": {"this_property": ["r²SCAN+rVV10 relaxation in a fixed cell, 6 runs (18 atoms, 168 k-points): from 25 s (1 step) to 2.4 min (7 steps) on 16 vCPUs, summing to 9.2 min.", "r²SCAN+rVV10 single point with band energies, 3 runs (18 atoms, 48 k-points): from 10 s (bands at 40 k-points) to 17 s (bands at 26 k-points) on 16 vCPUs (AMD EPYC), summing to 42 s.", "Together these used 2.7 vCPU-hours."]}}